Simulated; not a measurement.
{"formula": "ZrFe4Au", "space_group": "F-43m", "property": "orbital make-up of the electronic states", "method": {"name": "r²SCAN, with Löwdin's projections of the states", "program": "our DFT code", "known_error": "In our tests on 61 crystals, our DFT code and VASP agreed within 0.05 eV on a centre and 1 point on a share nine times in ten, but another choice of orbitals often changes a share by 10 to 60% of itself, and typically moves a centre by 0.1 eV, or by 0.3 for an early metal's d and 0.7 for a metal's p."}, "notes": ["Our DFT code projects the states on free atoms' orbitals, made orthogonal by Löwdin's method, and our own script averages over energy, so counts and shares are approximate.", "A shell's centre is the mean energy of the middle 80% of its filled states, over all its element's atoms, and its marks are the means around their 10% and 90% points. Its count includes its share of the bonds, so a formally empty shell has one too.", "Energies are from the Fermi level, and states are counted down to −12 eV, or −17 for Zr 4d. A shell may have gaps between its marks, so its centre is a mean and needn't be a level. Weight in a distant band can pull a mark far out, and the centre too.", "Densities of states are of both spins, and are converged to about 5%, except beside narrow peaks and in dips. Those at the Fermi level are averaged over about 0.1 eV, so beside a steep edge they take in its tail.", "The rest of the states lies in shells that aren't named, such as most elements' outer s, or in no orbital, as between the atoms. Most metals' empty p shells aren't projected on, so their neighbours' counts and shares take in part of that weight.", "These states are calculated without spin–orbit coupling, which would split Au 5d.", "The remaining notes are on the crystal's structure and ground state.", "r²SCAN puts the magnetic metals Cr, Fe and Co too low in energy beside many of their compounds, so one that has been made can seem unstable, most of all where that element is among its competing phases.", "r²SCAN can give a metal moments that are too large, or that the real one lacks, and can choose the wrong order."], "values": {"filled_shells": {"Zr 4d": {"electrons_per_atom": 3.3, "centre_eV": -2.48, "lower_mark_eV": -5.7, "upper_mark_eV": -0.5}, "Fe 3d": {"electrons_per_atom": 6.8, "centre_eV": -2.48, "lower_mark_eV": -4.5, "upper_mark_eV": -0.8}, "Au 5d": {"electrons_per_atom": 9.6, "centre_eV": -5.2, "lower_mark_eV": -5.9, "upper_mark_eV": -2.9}}, "states_at_the_fermi_level_per_eV_per_atom": 0.35, "mean_states_per_eV_per_atom_in_ranges_from_the_fermi_level": {"−1.5 to 0 eV": 1.05, "−0.3 to 0 eV": 0.66, "0 to 0.3 eV": 0.4, "0 to 1.5 eV": 0.68}, "shares_at_the_fermi_level_percent": {"Fe 3d": 50, "Zr 4d": 23, "Au 5d": 3, "the rest": 25}, "states_at_the_fermi_level_per_eV_per_atom_of_its_element": {"Zr 4d": 0.47, "Fe 3d": 0.26, "Au 5d": 0.054}}, "structure": {"cell": {"a": 6.977}, "sites": [["Zr", "4a", 0, 0, 0], ["Fe", "16e", 0.6259, 0.6259, 0.6259], ["Au", "4c", 0.25, 0.25, 0.25]], "relaxed_in": "r²SCAN", "starting_structure": "a calculated one from the Alexandria database"}, "ground_state": {"method": "r²SCAN", "program": "our DFT code", "energy_above_hull_meV_per_atom": 69, "magnetic_order": "ferrimagnetic"}, "notes_on_the_results": {"notes": ["Within 1.5 eV of the Fermi level the density of states, per eV and atom and averaged over about 0.1 eV, is highest (1.79) at −1.45 eV. Within 1.5 eV of the Fermi level it is lowest (0.23) at +0.70 eV."]}, "run_times": {"this_property": ["Our DFT code, r²SCAN single point with density of states (6 atoms, 9×9×9 k-mesh, 16×16×16 k-mesh for the density of states, spin-polarised): 74 s on 4 vCPUs (AMD EPYC)."]}}